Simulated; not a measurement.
{"formula": "Pb2Sb2O7", "space_group": "Ima2", "property": "lattice thermal conductivity", "of": {"temperature_K": 600}, "method": {"name": "the phonons' Boltzmann equation with three-phonon, four-phonon and isotope scattering, and wave-like tunnelling between branches, on forces from r²SCAN", "program": "The DFT code, phono3py 4.13 and FourPhonon 1.3, with our own scripts for the force constants", "known_error": "In our test of r²SCAN near 300 K on 7 crystals with such strongly damped phonons, it was typically a factor of 1.4 from the measured value, and mostly too low."}, "notes": ["The crystal is taken as perfectly ordered, and any mixing of its elements on one kind of site, as in a solid solution, would usually lower the conductivity, and greatly if their masses differ widely.", "The conductivity is a mean over directions, for the perfect lattice as it is at 0 K, whether or not that survives to this temperature.", "The force constants were fitted to the forces in 70 randomly displaced supercells, with Born charges found by perturbation theory with r²SCAN.", "The strongest bonds set the cubic forces' share, which says little of a loosely held atom.", "The carriers' medians are weighted by the heat that each mode carries, and that of the free path needn't be the product of the other two. These medians follow whichever modes still carry the heat, so more scattering can raise them.", "Branches are counted from the lowest at each wavevector.", "The phonons' mesh has 250 wavevectors, and a listed mode's share of the heat is that of all its equivalent wavevectors together. The modes nearest Γ also stand for the longer waves that the mesh misses, so their shares, and those of the lowest frequencies, depend on the mesh. The four-phonon rates are sampled at random, so the lifetime and share of a mode that is scattered mostly that way can be far off.", "Tunnelling between branches is in the conductivity, and is left out of the shares of the heat and of the medians.", "An element's sites are numbered in the order in which the structure lists them.", "Wavevectors q are in the reciprocal axes of the conventional cell.", "The vibrations are calculated without spin–orbit coupling, which can shift them with such heavy atoms.", "The remaining notes are on the crystal's structure and ground state.", "The gap in r²SCAN is typically 20 to 30% too narrow, by our tests."], "caution": "Some of these results are doubtful; see the notes after them.", "structure": {"cell": {"a": 10.47, "b": 7.903, "c": 7.505}, "sites": [["Pb", "4a", 0, 0, 0], ["Pb", "4b", 0.25, 0.2072, 0.2797], ["Sb", "4a", 0, 0, 0.5134], ["Sb", "4b", 0.25, 0.7477, 0.2613], ["O", "4b", 0.25, 0.6587, 0.5122], ["O", "8c", 0.0891, 0.2136, 0.5063], ["O", "8c", 0.1159, 0.577, 0.2132], ["O", "8c", 0.1215, 0.572, 0.8142]], "relaxed_in": "r²SCAN", "starting_structure": "a calculated one from the Materials Project"}, "values": {"conductivity_W_per_m_K": 1.2, "conductivity_by_axis_W_per_m_K": {"a": 1.4, "b": 1.1, "c": 1.1}, "isotopically_pure_conductivity_W_per_m_K": 1.2, "conductivity_in_100_nm_grains_W_per_m_K": 1.2, "conductivity_by_axis_within_one_100_nm_grain_W_per_m_K": {"a": 1.3, "b": 1.1, "c": 1.1}, "frequency_below_which_heat_is_carried_in_100_nm_grains_cm-1": {"50%": 103, "90%": 563}, "percent_of_heat_by_the_lowest_three_branches_in_100_nm_grains": 32, "lattice_thermal_diffusivity_mm2_per_s": 0.44, "isochoric_heat_capacity_MJ_per_m3_K": 2.75, "heat_carriers": {"median_free_path_nm": 0.93, "median_speed_km_per_s": 1.6, "median_lifetime_ps": 0.84, "percent_of_heat_capacity_that_carries_half_the_heat": 5.4}, "frequency_below_which_heat_is_carried_cm-1": {"50%": 90, "90%": 547}, "percent_of_heat_by_frequency_cm-1": {"0 to 100": 53, "100 to 200": 19, "200 to 300": 8, "300 to 400": 5, "400 to 500": 3, "500 to 600": 4, "600 to 700": 6, "over 700": 1}, "percent_of_heat_by_branch": {"1": 15, "2": 19, "3": 3, "4": 1, "5": 1, "6": 1, "7 to 66": 60}, "modes_that_carry_the_most_heat": [{"branch": 2, "at": "q = (1/5, 0, 0)", "equivalent_wavevectors": 2, "frequency_cm-1": 20, "speed_km_per_s": 3.0, "lifetime_ps": 23, "percent_of_heat": 5.7}, {"branch": 1, "at": "q = (0, 1/5, 0)", "equivalent_wavevectors": 2, "frequency_cm-1": 20, "speed_km_per_s": 2.2, "lifetime_ps": 19, "percent_of_heat": 3.7}, {"branch": 2, "at": "q = (1/5, 1/5, 0)", "equivalent_wavevectors": 4, "frequency_cm-1": 27, "speed_km_per_s": 2.2, "lifetime_ps": 9.3, "percent_of_heat": 2.9}, {"branch": 1, "at": "q = (1/5, 0, 0)", "equivalent_wavevectors": 2, "frequency_cm-1": 19, "speed_km_per_s": 2.7, "lifetime_ps": 12, "percent_of_heat": 2.6}, {"branch": 2, "at": "q = (1/5, 0, 1/5)", "equivalent_wavevectors": 4, "frequency_cm-1": 28, "speed_km_per_s": 1.9, "lifetime_ps": 9.6, "percent_of_heat": 2.5}, {"branch": 2, "at": "q = (0, 1/5, 0)", "equivalent_wavevectors": 2, "frequency_cm-1": 24, "speed_km_per_s": 2.4, "lifetime_ps": 8.8, "percent_of_heat": 2.1}, {"branch": 2, "at": "q = (0, 0, 1/5)", "equivalent_wavevectors": 2, "frequency_cm-1": 26, "speed_km_per_s": 2.2, "lifetime_ps": 9.2, "percent_of_heat": 2.0}, {"branch": 1, "at": "q = (1/5, 1/5, 0)", "equivalent_wavevectors": 4, "frequency_cm-1": 25, "speed_km_per_s": 1.7, "lifetime_ps": 8.6, "percent_of_heat": 1.6}], "heat_capacity_weighted_anharmonic_linewidth_percent_of_frequency": 7.1, "cubic_forces_at_classical_thermal_displacements_percent_of_harmonic": 20, "four_phonon_percent_of_heat_carrying_phonons_scattering": 25, "tunnelling_percent_of_conductivity": 58}, "ground_state": {"method": "r²SCAN", "program": "dft", "energy_above_hull_meV_per_atom": 4, "magnetic_order": "none"}, "notes_on_the_results": {"notes": ["The conductivity would be 20% higher without four-phonon scattering, and unchanged in the relaxation-time approximation.", "Our own correction for the longest sound waves, which phono3py's mesh samples poorly, gives 5% of the conductivity.", "The grains' walls are taken to scatter every phonon. The conductivity in grains includes 0.70 W/(m K) of tunnelling, which was calculated again with the walls' scattering added to the modes' widths. The values by axis within one grain include tunnelling.", "Tunnelling isn't calculated again for the mean values without four-phonon scattering and with one isotope of each element, but is held at 0.70 W/(m K).", "By the fitted force constants, the lowest optical mode at Γ is 45 cm⁻¹, with 96% of its kinetic energy on Pb (70% on Pb1 and 26% on Pb2); and the lowest mode of the waves that double the cell, at q = (1/2, 1/2, 0), is 33 cm⁻¹, with 79% of its kinetic energy on Pb (45% on Pb2 and 34% on Pb1) and 13% on Sb (11% on Sb2). Under 40 cm⁻¹ the fit can be off by tens of cm⁻¹, and can hide a weak instability. A mode can be low because its atoms are heavy, so these shares needn't show which atom is held most loosely.", "At 600 K its phonons are strongly damped. Heat then also shifts their frequencies, which is left out, and can change the value by a third or more.", "A separate calculation of its harmonic spectrum, by frozen waves, found no imaginary mode at its own wavevectors."]}, "run_times": {"this_property": ["Drawing of randomly displaced supercells: 3 s on 4 vCPUs (AMD EPYC).", "r²SCAN single point, 48 runs: from 6 s (110 atoms, 2 k-points) to 61 s (110 atoms, 2×2×2 k-mesh) on 16 vCPUs, summing to 17 min.", "r²SCAN single point, 26 runs: from 26 s (66 atoms, 4 k-points) to 40 s (88 atoms, 2 k-points) on 4 vCPUs (Intel Xeon), summing to 14 min.", "r²SCAN DFPT permittivity and Born charges with their ground state (22 atoms, 48 k-points, further k-points of its own for the field's response): 50 s on 4 vCPUs (Intel Xeon 6975P-C).", "phono3py and FourPhonon, phonon Boltzmann transport with three-phonon scattering and randomly sampled four-phonon processes, after a fit of force constants to given forces (22 atoms, 250 three-phonon q-points): 7.1 min on 16 vCPUs (AMD EPYC).", "Together these used 7.5 vCPU-hours."]}}